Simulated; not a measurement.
{"formula": "TiAg", "space_group": "P4/nmm", "property": "phonon spectrum", "method": {"name": "harmonic phonons by finite displacements in r²SCAN", "program": "The DFT code for the forces and phonopy 4.13 for the interpolation, with our own scripts for the force constants and sums", "known_error": "In our tests on crystals that r²SCAN makes metals without moments, the entropy at 298 K was typically 2% from the measured one and at worst 13% too low (13 crystals), the highest optical frequency at Γ, without any longitudinal shift, typically 4% and at worst 14% (14), and the zone's boundary wasn't tested."}, "notes": ["The force constants are from frozen waves at 8 distinct wavevectors, on a superlattice that is at least 8 Å across.", "The electrons are smeared by 0.15 eV, which weakens any anomaly that comes from the Fermi surface.", "On a superlattice under 10 Å across the displacements may be off by 5% or more, since it has few of the long waves on which they rest.", "The sums over the modes are given whether or not the crystal survives to each temperature, and leave out anharmonicity, thermal expansion and the electrons' part.", "The k-points can move a metal's low modes far: in our tests a denser mesh raised one by half in one metal, and made a large imaginary one real in another.", "An instability that the Fermi surface causes between the calculated wavevectors could be missed, as could a weak one to a uniform strain.", "The Debye temperature is that of a Debye spectrum with the same mean frequency, and can lie far from the usual one, which rests on the sound waves.", "The dispersion's lines are in the reciprocal axes of the conventional cell, and run from Γ up to the wave that doubles the primitive cell. A point with * is interpolated, which is least sure for the lowest branches, and can make a real mode imaginary. On a superlattice under 10 Å across, a low mode with * can be off by half or more, as one was in our test of HfVGe."], "values": {"has_imaginary_modes": false, "highest_frequency_cm-1": 304, "optical_frequencies_at_gamma_cm-1": [92, 92, 111, 111, 135, 151, 228, 228, 302], "frequencies_at_zone_boundary_cm-1": {"Z": [55, 55, 58, 58, 76, 92, 119, 119, 169, 228, 228, 300], "R": [76, 76, 95, 95, 146, 146, 160, 160, 211, 211, 293, 293], "X": [76, 76, 88, 88, 149, 149, 156, 156, 199, 199, 299, 299], "A": [103, 103, 130, 130, 151, 151, 251, 251, 269, 269, 300, 300], "M": [103, 103, 129, 129, 152, 152, 249, 249, 264, 264, 304, 304]}, "dispersion_cm-1": {"(ζ, 0, 0)": {"ζ = 0": [0, 0, 0, 92, 92, 111, 111, 135, 151, 228, 228, 302], "ζ = 1/8*": [32, 38, 66, 90, 93, 114, 117, 146, 150, 221, 244, 300], "ζ = 1/4*": [55, 74, 85, 96, 96, 123, 127, 152, 195, 202, 273, 294], "ζ = 3/8*": [68, 81, 83, 96, 128, 138, 144, 170, 179, 220, 292, 294], "ζ = 1/2": [76, 76, 88, 88, 149, 149, 156, 156, 199, 199, 299, 299]}, "(ζ, ζ, 0)": {"ζ = 0": [0, 0, 0, 92, 92, 111, 111, 135, 151, 228, 228, 302], "ζ = 1/8*": [53, 59, 76, 83, 101, 115, 139, 140, 157, 237, 241, 299], "ζ = 1/4": [78, 96, 97, 108, 122, 132, 143, 199, 219, 255, 269, 288], "ζ = 3/8*": [95, 104, 120, 127, 143, 144, 202, 247, 252, 270, 291, 295], "ζ = 1/2": [103, 103, 129, 129, 152, 152, 249, 249, 264, 264, 304, 304]}, "(0, 0, ζ)": {"ζ = 0": [0, 0, 0, 92, 92, 111, 111, 135, 151, 228, 228, 302], "ζ = 1/8*": [15, 15, 23, 88, 88, 113, 113, 129, 156, 228, 228, 302], "ζ = 1/4*": [29, 29, 44, 80, 80, 116, 116, 117, 162, 228, 228, 301], "ζ = 3/8*": [43, 43, 64, 69, 69, 103, 118, 118, 167, 228, 228, 301], "ζ = 1/2": [55, 55, 58, 58, 76, 92, 119, 119, 169, 228, 228, 300]}}, "density_of_states": {"bin_width_cm-1": 20, "percent_of_modes": [0, 0, 2, 7, 15, 10, 10, 12, 5, 4, 5, 7, 5, 4, 13, 1]}, "mean_frequency_cm-1": 166, "mean_frequency_by_element_cm-1": {"Ti": 223, "Ag": 108}, "debye_temperature_of_the_mean_frequency_K": 318, "widest_gap_cm-1": 0, "zero_point_energy_meV_per_atom": 30.9, "vibrational_free_energy_meV_per_atom": {"50 K": 30, "100 K": 26, "200 K": 7, "298 K": -23, "600 K": -159, "1000 K": -398}, "vibrational_entropy_J_per_K_mol_atoms": {"50 K": 3.5, "100 K": 11.6, "200 K": 24.9, "298 K": 34.0, "600 K": 50.9, "1000 K": 63.5}, "isochoric_heat_capacity_J_per_K_mol_atoms": {"50 K": 7.6, "100 K": 15.9, "200 K": 21.8, "298 K": 23.4, "600 K": 24.6, "1000 K": 24.8}, "isochoric_specific_heat_at_298_K_J_per_g_K": 0.301, "mean_on_site_force_constant_N_per_m": {"Ti": 151, "Ag": 81}, "rms_displacement_along_one_axis_at_298_K_Å": {"Ti": 0.072, "Ag": 0.088}, "rms_displacement_along_one_axis_at_0_K_Å": {"Ti": 0.042, "Ag": 0.04}, "rms_displacement_by_axis_at_298_K_Å": {"Ti": {"c": 0.074, "perpendicular to c": 0.071}, "Ag": {"c": 0.09, "perpendicular to c": 0.087}}}, "structure": {"origin_choice": 2, "cell": {"a": 2.898, "c": 8.16}, "sites": [["Ti", "2c", 0.25, 0.25, 0.1158], ["Ag", "2c", 0.25, 0.25, 0.6274]], "relaxed_in": "r²SCAN", "starting_structure": "a calculated one from the Materials Project"}, "ground_state": {"method": "r²SCAN", "program": "dft", "energy_above_hull_meV_per_atom": 0, "magnetic_order": "none"}, "notes_on_the_results": {"notes": ["The zone's boundary is listed only where a wave doubles the cell. The softest mode there has 99% of its kinetic energy on Ag, and moves the atoms mostly perpendicular to c. Ag moves furthest.", "The spectrum has no gap wider than 6 cm⁻¹."]}, "run_times": {"this_property": ["r²SCAN single point (4 atoms, 2,048 k-points): 8 s on 4 vCPUs (AMD EPYC).", "r²SCAN single point, 16 runs: from 12 s (4 atoms, 2,048 k-points) to 2.8 min (16 atoms, 512 k-points) on 16 vCPUs, summing to 15 min.", "phonopy, phonon spectrum and thermal properties from given force constants (4 atoms): 2 s on 4 vCPUs (Intel Xeon).", "phonopy, phonon density of states from given force constants (4 atoms): 2 s on 4 vCPUs (Intel Xeon).", "phonopy, phonon dispersion from given force constants (4 atoms): 1 s on 4 vCPUs (Intel Xeon).", "Together these used 4.1 vCPU-hours."]}}